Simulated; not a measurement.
{"formula": "Zr2Pt2GaSb", "space_group": "I-42d", "property": "point defect", "of": {"defect": "Sb vacancy"}, "method": {"name": "r²SCAN supercell at one k-point, searched from several starting structures in PBEsol, corrected for its size, and set against HSE06's band edges", "program": "VASP 6.6.1, with our DFT code for the band edges and the permittivity, and pydefect 0.10.1 for the correction"}, "notes": ["The remaining notes are on the crystal's structure and ground state.", "In an intermetallic compound, boride, carbide or silicide of a transition metal, the gap in r²SCAN can be too wide as well as too narrow.", "With spin–orbit coupling a gap in r²SCAN is usually too narrow, so it needn't be nearer the real one than the gap without."], "caution": "Some of these results are doubtful; see the notes after them.", "values": {"host_band_gap_eV": 1.4, "stable_charges": [1, 0, -1, -2, -3], "further_charges_may_be_stable": true, "transition_levels": [{"charges": "+1/0", "above_valence_band_eV": null, "below_conduction_band_eV": null}, {"charges": "0/-1", "above_valence_band_eV": 0.81, "below_conduction_band_eV": 0.59}, {"charges": "-1/-2", "above_valence_band_eV": 1.01, "below_conduction_band_eV": 0.39}, {"charges": "-2/-3", "above_valence_band_eV": 1.26, "below_conduction_band_eV": 0.14}], "formation_energy_with_fermi_level_at_valence_band_top_eV": {"+1": null, "0": 3.21, "-1": 4.02, "-2": 5.04, "-3": 6.3}, "formation_energy_with_fermi_level_in_mid_gap_eV": 3.21, "growth_for_these_energies": {"favours_the_defect": "most", "chemical_potentials_from_elements_at_0_K_eV": {"Sb": -1.19}, "in_equilibrium_with": ["solid ZrPt from the Materials Project", "solid ZrPtGa from the Materials Project"]}, "opposite_growth": {"chemical_potentials_from_elements_at_0_K_eV": {"Sb": -0.08}, "in_equilibrium_with": ["solid GaSb from the Materials Project", "solid PtSb₂ from the Materials Project", "solid ZrSb₂ from the Materials Project"], "adds_to_formation_energy_eV": 1.11}, "unpaired_electrons": {"+1": 0, "0": 1, "-1": null, "-2": null, "-3": 2}}, "structure": {"cell": {"a": 6.292, "c": 12.567}, "sites": [["Zr", "8c", 0, 0, 0.2446], ["Pt", "8d", 0.2443, 0.25, 0.125], ["Ga", "4a", 0, 0, 0], ["Sb", "4b", 0, 0, 0.5]], "relaxed_in": "r²SCAN", "starting_structure": "a calculated one from the Open Quantum Materials Database"}, "ground_state": {"method": "r²SCAN", "program": "our DFT code", "energy_above_hull_meV_per_atom": 0, "magnetic_order": "none"}, "notes_on_the_results": {"notes": ["Charges from +3 to −3 were calculated, in a supercell of 60 atoms whose images lie 11.8 Å apart. There, at one mean-value k-point, away from Γ, VASP relaxed 17 defect structures with PBEsol, and then, with r²SCAN, the best at each charge that the defect held. A relaxation stops, often at its first step in the second functional, once it is predicted to gain under 4 meV more in the first or 8 meV in the second, and that gain is counted. One that runs out of steps may have up to 50 meV left. The size correction (after Kumagai and Oba) uses a static permittivity of 20.", "Aligned by the mean electrostatic potential, HSE06's valence-band top lies 0.19 eV below r²SCAN's, and its conduction-band bottom level with r²SCAN's, whose gap is 1.22 eV with the supercell's settings. These values leave out spin–orbit coupling, which narrows the ground state's gap by 0.13 eV. Unless it is said below, a deep level stays put while those edges move, so its depth changes by that edge's shift.", "It isn't clear whether one of its orbitals shifts with a band edge from r²SCAN to HSE06, which leaves its donor level (between 0.80 and 1.19 eV below the conduction-band bottom) unsettled.", "At a charge of +1, its 4 nearest Pt (at first 2.74 Å away) move by under 0.05 Å on average, and its 6 nearest Zr (at first 3.15 to 3.21 Å away) move by under 0.05 Å on average. At a charge of 0, with one unpaired electron and 62% of the atoms' spin on eight Zr, its 4 nearest Pt (at first 2.74 Å away) move by under 0.05 Å on average, and its 6 nearest Zr (at first 3.15 to 3.21 Å away) move about 0.05 Å inwards. At a charge of −1, its 4 nearest Pt (at first 2.74 Å away) move by under 0.05 Å on average, and its 6 nearest Zr (at first 3.15 to 3.21 Å away) move about 0.05 Å inwards. At a charge of −2, with three unpaired electrons, its 4 nearest Pt (at first 2.74 Å away) move about 0.05 Å outwards, and its 6 nearest Zr (at first 3.15 to 3.21 Å away) move about 0.1 Å inwards. At a charge of −3, with two unpaired electrons, its 4 nearest Pt (at first 2.74 Å away) move about 0.05 Å outwards, and its 6 nearest Zr (at first 3.15 to 3.21 Å away) move about 0.1 Å inwards.", "At a charge of +1 the defect can capture an electron from the conduction-band bottom, which frees 0.80 eV. Its luminescence isn't settled, since its level (+1/0) turns on whether one of its orbitals moves with a band edge, which is in doubt, so these numbers are only for information. The atoms then move, by 1.6 amu^½ Å in mass-weighted distance, and give 0.08 eV to phonons, so the emission peaks at 0.73 eV. Of that relaxation, 0.02 eV is the correction for the cell's size, mostly for the ions' polarisation beyond it. The motion and its forces are only those within the cell. They relax too little within the cell for the phonons' energy to be told from noise, but by a classical estimate the band is 0.15 eV wide at half its height at 300 K. As it came, that energy is 19 meV, for a Huang–Rhys factor of 4.0, which is only for information. The two states' parabolas cross 1.8 eV up, which is the classical barrier to capture without light. Any error in HSE06's gap passes into these energies.", "The spin isn't settled, since with two unpaired electrons the charge of −1 lies only about 0.01 eV higher than with none; and with one unpaired electron the charge of −2 lies only about 0.03 eV higher than with three. This method has missed carriers that trap themselves on low-spin Co in its oxides, so it may miss one on Pt here, and a level near a band edge may in truth be deeper. That near the conduction-band bottom, and at so high a charge, (−2/−3) may not lie in the gap at all, given the error of the correction for the cell's size.", "These numbers aren't settled, and are only for information. With the Fermi level at the valence-band top, the formation energy came out at 2.62 eV at a charge of +1. Counted from the valence-band top, the runs put the level (+1/0) at 0.60 eV.", "The size correction reaches 1.5 eV, so the energy at a charge of −3 is less sure. The charge −1 is stable by only 0.10 eV, which is within this method's error, so it may not be stable at all. Each charge's spin was chosen at a k-point that splits degenerate levels, and in PBEsol unless another came close there, so a higher one may be the true one."], "on_the_method": {"known_error": "This sort of defect wasn't checked systematically, but donors' levels deeper than 0.1 eV were 0.4 eV from measured ones on average, and anion vacancies' 0.6 eV; formation energies were 0.5 eV off for Schottky and Frenkel pairs, nearly all in halides, and a like calculation of neutral oxygen vacancies was 0.8 eV off."}}, "run_times": {"this_property": ["Our DFT code, r²SCAN single point (12 atoms, 36 k-points): 10 s on 4 vCPUs (AMD EPYC).", "Our DFT code, HSE06 single point with band energies (12 atoms, 75 k-points, bands at 2 k-points): 2.3 min on 16 vCPUs (AMD EPYC).", "Our DFT code, r²SCAN single point with band energies (12 atoms, 75 k-points, bands at 4 k-points): 13 s on 4 vCPUs (AMD EPYC).", "Our DFT code, r²SCAN DFPT Γ-point phonons, permittivity and Born charges with their ground state (12 atoms, 5×5×5 k-mesh, further k-points of its own for the field's response): 69 s on 16 vCPUs (AMD EPYC).", "pydefect, finite-size charge corrections, 22 runs: 2 to 3 s each on 4 vCPUs (AMD EPYC), summing to 51 s.", "Its runs, timed or not, include those on the perfect crystal, and any on an element, but not those behind its hull of competing phases."]}}